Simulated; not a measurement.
{"formula": "Bi2ScCrO6", "space_group": "P2_1/c", "property": "a calculation that gave no result", "of": {"calculation": "magnetocrystalline anisotropy", "settings": {"functional": "r2SCAN", "self-consistent": false}}, "method": {"name": "magnetocrystalline anisotropy, for the crystal as relaxed in r²SCAN+U (U = 1 eV on Cr)", "program": "dft"}, "notes": ["The remaining notes are on the crystal's structure and ground state.", "In our tests on oxides, the gap in r²SCAN with a U missed measured ones by 0.5 eV on average, and was about as often too wide as too narrow.", "With spin–orbit coupling a gap in r²SCAN+U is usually too narrow, so it needn't be nearer the real one than the gap without.", "r²SCAN+U can choose the wrong magnetic order, or give one to a crystal that really has none."], "structure": {"cell": {"a": 5.471, "b": 5.72, "c": 9.595, "beta": 124.7}, "sites": [["Bi", "4e", 0.2582, 0.0453, 0.7492], ["Sc", "2a", 0, 0, 0], ["Cr", "2d", 0.5, 0, 0.5], ["O", "4e", 0.1552, 0.0291, 0.2568], ["O", "4e", 0.2451, 0.6906, 0.0476], ["O", "4e", 0.364, 0.2029, 0.0489]], "relaxed_in": "r²SCAN+U (U = 1 eV on Cr)", "starting_structure": "a calculated one from the Alexandria database"}, "ground_state": {"method": "r²SCAN+U", "program": "dft", "energy_above_hull_meV_per_atom": 34, "magnetic_order": "antiferromagnetic"}, "notes_on_the_results": {"notes": ["The anisotropy is not settled, since second variation comes out unstable, and self-consistent runs alone aren't made for an order of so low a symmetry. The finest k-mesh has 40 points, with a smearing of 0.05 eV. An unstable response may be the method's fault, or the calculated collinear order may be no minimum."]}, "run_times": {"this_calculation": ["r²SCAN single point with force-theorem magnetic anisotropy, stopped by an error, 3 runs (20 atoms, 40 k-points, spin-polarised): 36 to 66 s each on 16 vCPUs (AMD EPYC), summing to 2.4 min.", "r²SCAN single point (20 atoms, 40 k-points, spin-polarised): 16 s on 16 vCPUs (AMD EPYC).", "pymatgen, Ewald sums of magnetic dipoles: 1 s on 4 vCPUs (Intel Xeon).", "Together these used 43 vCPU-minutes."]}}